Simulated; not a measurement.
{"formula": "Ba3FeIr2O9", "space_group": "P6_3/mmc", "property": "magnetic moments under pressure", "method": {"name": "r²SCAN+U (U = 2.5 eV on Fe), from cells of slightly less and more volume with the shape and atoms relaxed, at 0 K", "program": "dft", "known_error": "In our tests of r²SCAN on three strongly magnetic metals, the net moment's fall with pressure was within 12% of the measured one in two of them, but three times too small in YFe₂, and in 29 crystals whose d ln m/d ln V was 1 or more, another meta-GGA found no magnetic order in half, and typically differed by a factor of two in the rest."}, "notes": ["The values leave out spin–orbit coupling.", "The remaining notes are on the crystal's structure and ground state.", "The magnetic orders were compared without spin–orbit coupling, which is strong on Ir, and can change which is lowest.", "r²SCAN+U can choose the wrong magnetic order, or give one to a crystal that really has none."], "caution": "The crystal's structure or ground state is in some doubt; see the notes after the results.", "values": {"log_moment_slope_with_log_volume": 0.03, "hydrostatic_bulk_modulus_GPa": 137}, "structure": {"cell": {"a": 5.74, "c": 14.268}, "sites": [["Ba", "2b", 0, 0, 0.25], ["Ba", "4f", "1/3", "2/3", 0.0871], ["Fe", "2a", 0, 0, 0], ["Ir", "4f", "1/3", "2/3", 0.6563], ["O", "6h", 0.514, 0.028, 0.25], ["O", "12k", 0.1681, 0.3362, 0.58]], "relaxed_in": "r²SCAN+U (U = 2.5 eV on Fe)", "starting_structure": "a guess, made by putting other elements into another crystal's structure, and relaxing or resizing it with learned potentials"}, "ground_state": {"method": "r²SCAN+U", "program": "dft", "energy_above_hull_meV_per_atom": 0, "magnetic_order": "ferromagnetic"}, "notes_on_the_results": {"notes": ["With 2% less and more volume (steps of 0.02 in ln V), and the shape and atoms relaxed, in the same magnetic order, the pressure changes by +2.89 and −2.60 GPa, which is a bulk modulus of 137 GPa. Each 1% of volume changes a by 0.35% and c by 0.31%.", "The integral of the spin density's size, which is 0.54 μB per atom, changes by −0.06% when squeezed and by +0.06% when stretched, so d ln m/d ln V is 0.03. The net moment doesn't change.", "The remaining notes are on the crystal's structure and ground state.", "The Ir ions lie on a symmetry axis and, by a rough count from the net moment, may have their d level partly filled. Uniform strains that split it led to no clearly lower state, but no run started from a Jahn–Teller distortion that alternates from ion to ion. So r²SCAN+U could have missed a gap that needs such a distortion, or an order of the orbitals or charges.", "The crystal comes out as a metal with its U, which suits insulators: a U favours moments, and an order of charges or orbitals that would open a gap can be missed.", "Spin–orbit coupling takes the ground state's density of states at the Fermi level from 0.23 to 0.32 per eV per atom."]}, "run_times": {"this_property": ["r²SCAN+U relaxation in a fixed cell, 5 runs (30 atoms, 324 k-points, spin-polarised): from 72 s (4 steps) to 89 s (5 steps) on 16 vCPUs, summing to 6.6 min."]}}